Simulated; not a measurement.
{"formula": "BaUNbO6", "space_group": "P-31c", "property": "effective masses", "method": {"name": "r²SCAN+U without spin–orbit coupling or phonons, as the bare bands' conductivity masses, averaged over each edge's carriers at 300 K", "program": "The DFT code and BoltzTraP2 26.3.1"}, "notes": ["A carrier's mass is the harmonic mean over directions.", "The distance to the next band is the least at one k-point, among the states within 0.1 eV of the edge.", "A density-of-states mass is that of one band with both spins which would hold as many carriers.", "The moments are held in their order, which a real crystal may have lost at 300 K. Another order, even of nearly the same energy, can halve or double a heavy mass.", "Values are capped at 50 mₑ. A heavier mass is only rough, and the interpolation's noise can make it far too light.", "These masses can depend strongly on the U, and with the same U two codes differed by a quarter in one of our tests. Real carriers in such a crystal may hop as small polarons, which are left out.", "In reality an actinide's 5f bands are much changed by spin–orbit coupling and by correlation, which are left out, so the figures for any edge that is made of them are only a rough guide.", "The remaining notes are on the crystal's structure and ground state.", "The ground state's moments on uranium are the spins alone, without the orbital moments that spin–orbit coupling brings. The real moments on uranium, and their order, may be quite different, or they may vanish.", "In our tests on UO₂, CeO₂ and CeF₃, the gap in r²SCAN+U was about 1 to 3 eV too narrow (against the measured gaps in Chen and Kaltsoyannis, J. Phys. Chem. C 126, 11426, 2022; Lukens et al., Chemical Science, 2023; and Itoh et al., Journal of Luminescence, 2009).", "With spin–orbit coupling a gap in r²SCAN+U is usually too narrow, so it needn't be nearer the real one than the gap without.", "r²SCAN+U can choose the wrong magnetic order, or give one to a crystal that really has none."], "caution": "Some of these results are doubtful; see the notes after them.", "structure": {"cell": {"a": 5.632, "c": 11.124}, "sites": [["Ba", "2b", 0, 0, 0], ["U", "2c", "1/3", "2/3", 0.25], ["Nb", "2d", "2/3", "1/3", 0.25], ["O", "12i", 0.0198, 0.3917, 0.6509]], "relaxed_in": "r²SCAN+U (U = 1 eV on uranium)", "starting_structure": "a calculated one from the Alexandria database"}, "values": {"electron_mass_mₑ": 7.8, "electron_masses_by_direction_mₑ": {"in the ab plane": 5.3, "along c": "over 50"}, "electron_density_of_states_mass_mₑ": 9.0, "effective_density_of_conduction_states_at_300_K_per_cm3": 6.8e+20, "conduction_bottom_at": "M", "distance_to_the_next_conduction_band_of_its_spin_eV": 0.0, "distance_to_the_conduction_bottom_of_the_other_spin_eV": 0.26, "hole_mass_mₑ": "over 50", "hole_masses_by_direction_mₑ": {"in the ab plane": "over 50", "along c": "over 50"}, "hole_density_of_states_mass_mₑ": 25, "effective_density_of_valence_states_at_300_K_per_cm3": 3.1e+21, "valence_top_at": "Γ", "distance_to_the_next_valence_band_of_its_spin_eV": 0.0, "distance_to_the_valence_top_of_the_other_spin_eV": 1.35}, "ground_state": {"method": "r²SCAN+U", "program": "dft", "energy_above_hull_meV_per_atom": 32, "magnetic_order": "ferromagnetic", "kind_of_order_is_decided_in_this_method": false}, "notes_on_the_results": {"notes": ["Electrons, whose edge lies at M: 5.33 mₑ in the ab plane and 92 along c, with a harmonic mean of 7.77. Their density-of-states mass, that of one band with both spins which would hold as many carriers as all their valleys do, is 9.05 mₑ. At the edge's own wavevector, the next band of its spin lies 0.03 eV higher. Among the states within 0.1 eV of the edge, that vertical distance falls to zero. The other spin's edge lies about 0.26 eV higher.", "Holes, whose edge lies at Γ: 200 mₑ in the ab plane and 61 along c, with a harmonic mean of 110. Their density-of-states mass, that of one band with both spins which would hold as many carriers as all their valleys do, is 24.7 mₑ. At the edge's own wavevector, the next band of its spin lies 0.08 eV lower. Among the states within 0.1 eV of the edge, that vertical distance falls to zero. The other spin's edge lies about 1.35 eV lower.", "The remaining notes are on the crystal's structure and ground state.", "The magnetic order is undecided, since the lowest states are too close to rank with confidence."], "on_the_method": {"known_error": "We have no test on magnets or on bands as narrow as its electrons' and holes', whose masses depend strongly on the functional and the U, and whose real carriers often hop as small polarons."}}, "run_times": {"this_property": ["r²SCAN+U single point with band energies, 4 runs (18 atoms, 196 k-points, spin-polarised): from 45 s (bands at 35 k-points) to 2.3 min (bands at 320 k-points) on 16 vCPUs, summing to 5.2 min.", "BoltzTraP2, band interpolation and Boltzmann transport (18 atoms, 8 bands, 170 irreducible k-points): 4 s on 4 vCPUs (Intel Xeon).", "Together these used 83 vCPU-minutes."]}}